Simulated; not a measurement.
{"formula": "Nb2O5", "space_group": "P2_12_12_1", "property": "vacancy", "of": {"defect": "O vacancy", "site": ["O", "4a", 0.1373, 0.6142, 0.3907], "charge": 0}, "method": {"name": "r²SCAN supercell, relaxed in a fixed cell", "program": "dft", "known_error": "In 25 pure metals the vacancy's energy was 0.3 eV from the measured one on average and up to 1.1 eV off, and O's in twelve oxides 0.8 eV and up to 1.9; no alloy or metallic compound was checked, and of magnetic compounds only two oxides, whose O vacancies were 0.3 and 0.9 eV too high."}, "notes": ["It is in a supercell of 112 atoms that repeats every 12.6 Å.", "In the compound the chemical potential of O is at most its element's, and wherever it is lower, the vacancy costs less by as much.", "Only the neutral defect was calculated, though in a crystal with a gap a charged one may cost less.", "An element's sites are numbered in the order in which the structure lists them.", "The remaining notes are on the crystal's structure and ground state.", "In a wide-gap oxide of Ti, V, Nb, Ta, Mo or W, the gap in r²SCAN is typically 0 to 15% below the measured edge of absorption, by our tests."], "caution": "The crystal's structure or ground state is in some doubt; see the notes after the results.", "structure": {"cell": {"a": 5.068, "b": 7.406, "c": 10.91}, "sites": [["Nb", "4a", 0.0796, 0.052, 0.2429], ["Nb", "4a", 0.1646, 0.5891, 0.9549], ["O", "4a", 0.0141, -0.0144, 0.4144], ["O", "4a", 0.0583, 0.3087, 0.5464], ["O", "4a", 0.1034, 0.0108, 0.6849], ["O", "4a", 0.1373, 0.6142, 0.3907], ["O", "4a", 0.1161, 0.3027, 0.2927]], "relaxed_in": "r²SCAN", "starting_structure": "a calculated one from the Materials Project"}, "values": {"formation_energy_with_its_atom_put_in_its_element_eV": 5.11, "the_same_with_no_atom_moved_eV": 5.45, "element_as": "O₂ molecules", "change_of_net_moment_muB": 0.0}, "ground_state": {"method": "r²SCAN", "program": "dft", "energy_above_hull_meV_per_atom": 66, "magnetic_order": "none"}, "notes_on_the_results": {"notes": ["Of the sites that DFT relaxed, the cheapest is O4.", "Relaxing moves the nearest atoms: 2 Nb by 0.01 Å outwards.", "The crystal's gap in r²SCAN is 3.56 eV, and the vacancy leaves 2.0 electrons in it, about 2.4 eV above the valence band.", "A learned potential (PET-OMat) gave DFT its first guesses. It also pushed the atoms around this vacancy to look for other minima, and the lowest that it reached in that way led DFT to a higher form. From the undistorted crystal, DFT reached the same energy. Also relaxed: O5 from its first guess, 0.19 eV higher (its largest move is O's 1.34 Å, its shortest new contact is Nb–O at 2.09 Å and its highest filled level lies about 2.8 eV above the valence band); O4 from a pushed guess, 0.19 eV higher (its largest move is O's 1.22 Å, its shortest new contact is Nb–O at 2.09 Å and its highest filled level lies about 2.8 eV above the valence band); O2 from its first guess, 0.67 eV higher (its largest move is O's 0.55 Å, its shortest new contact is Nb–Nb at 2.74 Å and its highest filled level lies about 3.0 eV above the valence band); O2 from the undistorted crystal, 0.72 eV higher; O3 from the undistorted crystal, 0.82 eV higher; O5 from the undistorted crystal, 1.05 eV higher. A further site was relaxed only with that potential, which can't rule out O1.", "The remaining notes are on the crystal's structure and ground state.", "The crystal's relaxation moved far from the starting structure.", "The crystal lies 66 meV per atom above another structure of this formula, a measured one (COD 1528678) in space group C2/c."]}, "run_times": {"this_property": ["The learned potential PET-OMat, relaxations of a supercell with a vacancy (111 atoms, 5 defect positions): 4.4 min on 16 vCPUs (Intel Xeon).", "r²SCAN relaxation in a fixed cell, 10 runs (4 k-points): from 47 s (111 atoms, 7 steps) to 4.1 min (111 atoms, 20 steps) on 16 vCPUs (Intel Xeon), summing to 21 min.", "r²SCAN single point, 23 runs (111 atoms): from 14 s (4 k-points) to 4.8 min (4 k-points, spin-polarised) on 16 vCPUs, summing to 34 min.", "r²SCAN single point, 2 runs (28 atoms): 21 s (16 k-points) and 45 s (64 k-points) on 4 vCPUs (Intel Xeon).", "Together these used 16 vCPU-hours.", "Its runs, timed or not, include those on the perfect crystal, but not any shared ones behind its element's energy."]}}